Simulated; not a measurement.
{"capacitor": "A film of tetragonal (P4mm) PbTiO₃ (001), 17 cation planes thick, ending in PbO, at the polar bulk's lattice, between RuO₂-ended SrRuO₃(001) electrodes", "model": "It's a periodic stack at 0 K, which starts as one domain with abrupt, coherent interfaces, though the search may move their outermost anions. One slab of the electrode joins the film's top to the next image's bottom, which shorts the capacitor. The cell's area is 15.0 Å², each plane has 1 of the film's cations, and the electrodes are strained onto it. All but three planes at each face of the film move sideways as one, so in its middle the octahedra can't tilt, nor the film polarise in its plane. Each electrode is centred on the fourfold axis of a simple perovskite's cell, and the stack is held to whatever symmetry it has.", "method": "Plane-wave PAW DFT in VASP 6.6.1 at 520 eV, with 6 irreducible k-points, Gaussian smearing of 0.15 eV and no spin. For each face the learned potential PET-MAD proposed structures, from the registries that keep a simple perovskite's fourfold axis, at one orientation of the electrode. The whole stack's atoms and its third cell vector were then relaxed in r²SCAN+rVV10, with PET-MAD proposing the steps. Every other method is a single point on that structure. A barrier is the distance from the Fermi level to the film's band edge, extrapolated to its outermost cations along the straight line of the electrostatic potential at its middle's atoms, whose slope is the field. In a polar (001) fluorite that line is fitted with a tail from each face, which falls to 31% a plane, so its field is the one that the middle would have without the faces' distortions. r²SCAN+rVV10's edges are those of a crystal that repeats the film's middle, on a Γ-centred mesh and without spin–orbit coupling. Each other method's edges are those, moved by its difference from r²SCAN+rVV10 in the bulk. r²SCAN+rVV10, PBEsol, LDA and RPBE, whose gaps are too small, are each self-consistent in the whole stack, as is TASK, whose gap is wider. The values with HSE06's edges keep r²SCAN+rVV10's potential and Fermi level in the stack. HSE06's shift of the bulk's edges is calculated with the PAW file Pb_d, and everything else with Pb_d_GW. The polarisation is the Berry phase of the crystal that repeats the middle, and the displacement field adds the electrons' response to the film's field, by PBEsol's optical permittivity. A layer's offset is null where it lacks a fifth or more of the bulk's anions. A contact is a pair within 1.2 times the sum of its covalent radii, and isn't a bond where anions lie between two metals.", "known_errors": "These ideal interfaces miss our marks against measured ones, which are rough, oxidised and full of defects. Our 52 barriers with HSE06's edges are a mean of 0.6 eV (28%) off, counting three that we couldn't calculate as wholly wrong, and their changes between electrodes 0.47 eV (94%), with 71% of signs right. In GaN the Fermi level always came out too near the valence band, by up to 1.2 eV. In our own tests, HSE06 in the whole stack differed from its edges alone by a mean of 0.15 eV, and by up to 0.7 (25%). An electrode twice as thick moved two stacks' barriers by up to 0.07 eV (3%), and Quantum ESPRESSO matched VASP's PBEsol barriers to a mean of 0.01 eV (under 1%). The barriers' changes on switching also miss our mark. Eight are a mean of 0.7 eV (130%) from measured ones, which is worse than guessing no change. SrRuO₃'s screening length on BaTiO₃ is 2.1 and 3.4 times two measured ones. An electrode twice as thick moved two stacks' changes by 0.05 eV (14 and 10%). Faces of nearly the same energy can have very different barriers, and the search can miss a lower one. Between HfO₂, Hf₀.₅Zr₀.₅O₂ and ZrO₂ on one electrode, beyond the usual shift between those films, 30% of the barriers differed by over 0.25 eV (14% of their mean), and the worst by 2.5 eV, which can reverse the change on switching. So such a difference may come from the face that was found, and not from the film or electrode.", "numerical_checks": "The relaxation took 8 DFT points, and left a largest force of 0.021 eV/Å. A single point with spin ended with moments of up to 1.64 µB, on Ru, and an energy 0.954 eV a cell lower. A finer k-mesh moves PBEsol's barriers by up to 0.050 eV (3.0% of its gap), and the voltage across the film from -1.176 to -1.116 V (by 5%). Spin moves r²SCAN+rVV10's barriers by up to 0.098 eV (4.8% of its gap), and the voltage across the film from -1.323 to -1.259 V (by 5%).", "doubts": ["Some of these results are doubtful; see the notes after them."], "the_film's_bulk": {"lattice": "stress-free", "atoms_in_its_cell": 5, "that_cell's_r²SCAN+rVV10_edges_A": [3.879, 3.879, 4.179], "angles_deg": [90.0, 90.0, 90.0], "gaps_eV": {"r²SCAN+rVV10": 2.04, "PBEsol": 1.7, "LDA": 1.64, "RPBE": 1.78, "TASK": 2.55, "HSE06": 2.94}, "the_polar_phase's_r²SCAN+rVV10_polarisation_across_the_film_uC_per_cm2": 91.8, "its_PBEsol_optical_permittivity": 6.77}, "the_electrodes": {"crystal": "cubic perovskite SrRuO₃", "face": "RuO₂-ended SrRuO₃(001)", "r²SCAN+rVV10_bulk_a_b_c_A": [3.919, 3.919, 3.919], "principal_strains_to_fit_the_film_percent": [-1.0, -1.0], "atomic_planes": 7, "atoms_in_its_first_plane": {"Ru": 1, "O": 2}}, "on_switching": {"about": "The downward state is the upward one inverted. Each electrode keeps one registry in both polarities, but its bonding can change. The effective screening length is ε₀ times the barrier's change over the displacement field's, and is negative where that bonding outweighs the imperfect screening.", "either_electrode": {"electron_barrier_with_the_polarisation_pointing_away_less_towards_it_eV": {"r²SCAN+rVV10": 1.32, "PBEsol": 1.18, "LDA": 1.16, "RPBE": 1.22, "TASK": 1.5, "the_methods_agree_in_sign": "yes", "PBEsol_on_a_finer_k-mesh": 1.12, "r²SCAN+rVV10_with_spin": 1.26}, "r²SCAN+rVV10_effective_screening_length_A": 0.086}}, "polarised_upwards": {"outcome": "It stays polar, with 76% of the bulk's polarisation across its middle.", "between_the_outermost_cation_planes_A": 32.61, "barriers_at_the_bottom_and_top_eV": {"HSE06's edges on r²SCAN+rVV10's line-up": {"for_electrons": [1.89, 0.57], "for_holes": [0.99, 2.32]}, "r²SCAN+rVV10": {"for_electrons": [1.37, 0.04], "for_holes": [0.62, 1.94]}, "PBEsol": {"for_electrons": [1.04, -0.14], "for_holes": [0.6, 1.78]}, "LDA": {"for_electrons": [0.99, -0.17], "for_holes": [0.6, 1.76]}, "RPBE": {"for_electrons": [1.12, -0.1], "for_holes": [0.61, 1.82]}, "TASK": {"for_electrons": [1.64, 0.14], "for_holes": [0.86, 2.36]}, "PBEsol_on_a_finer_k-mesh": {"for_electrons": [1.03, -0.09], "for_holes": [0.61, 1.73]}, "r²SCAN+rVV10_with_spin": {"for_electrons": [1.27, 0.01], "for_holes": [0.72, 1.98]}}, "upward_field_in_the_film_MV_per_cm": {"r²SCAN+rVV10": -4.1, "PBEsol": -3.6, "LDA": -3.6, "RPBE": -3.7, "TASK": -4.6}, "r²SCAN+rVV10_in_the_middle": {"upward_polarisation_of_its_structure_at_no_field_uC_per_cm2": 70.1, "upward_displacement_field_uC_per_cm2": 67.7, "strain_across_the_film_percent": -2.3}, "r²SCAN+rVV10_cation_planes_from_the_bottom": {"height_A": [0.0, 1.92, 4.06, 6.0, 8.13, 10.08, 12.21, 14.16, 16.3, 18.24, 20.38, 22.33, 24.46, 26.41, 28.54, 30.47, 32.61], "cations'_offset_above_their_layer's_anions_A": [0.31, 0.24, 0.33, 0.25, 0.32, 0.26, 0.33, 0.26, 0.33, 0.26, 0.33, 0.26, 0.32, 0.26, 0.32, 0.25, 0.32], "that_offset_in_the_bulk_A": [0.47, 0.34, 0.47, 0.34, 0.47, 0.34, 0.47, 0.34, 0.47, 0.34, 0.47, 0.34, 0.47, 0.34, 0.47, 0.34, 0.47], "states_at_the_Fermi_level_per_eV_and_cation": [0.053, 0.016, 0.0017, 0.00048, 3.6e-05, 1.7e-05, 8.7e-07, 8.3e-07, 9.1e-08, 1.9e-06, 8.5e-07, 4.8e-05, 4.7e-05, 0.0014, 0.0029, 0.026, 0.11], "cations'_mean_Bader_charge_e": [1.46, 2.31, 1.44, 2.31, 1.43, 2.31, 1.43, 2.31, 1.43, 2.31, 1.43, 2.31, 1.43, 2.31, 1.43, 2.3, 1.43]}, "r²SCAN+rVV10_interfaces": {"bottom": {"outermost_cations_to_the_electrode's_first_plane_A": 2.33, "that_plane's_buckling_A": 0.12, "outermost_non-metals'_heights_beyond_those_cations_A": {"O": [0.31]}, "contacts_from_the_film_to_the_electrode": [{"pair": "O–Ru", "per_nm2": 6.6, "shortest_and_mean_A": [1.93, 1.93]}], "Bader_charge_of_the_electrode's_nearer_half_e_per_nm2": 0.15, "outermost_non-metals'_mean_Bader_charges_e": {"O": -1.09}, "search": "Of 2 structures relaxed on PET-MAD, no other was distinct and low enough to try in DFT."}, "top": {"outermost_cations_to_the_electrode's_first_plane_A": 1.71, "that_plane's_buckling_A": 0.12, "outermost_non-metals'_heights_beyond_those_cations_A": {"O": [-0.32]}, "contacts_from_the_film_to_the_electrode": [{"pair": "O–Ru", "per_nm2": 6.6, "shortest_and_mean_A": [2.11, 2.11]}, {"pair": "Pb–Ru", "per_nm2": 26.6, "shortest_and_mean_A": [3.27, 3.27]}, {"pair": "Pb–Sr", "per_nm2": 6.6, "shortest_and_mean_A": [3.87, 3.87]}], "Bader_charge_of_the_electrode's_nearer_half_e_per_nm2": -2.9, "outermost_non-metals'_mean_Bader_charges_e": {"O": -1.16}, "search": "Of 2 structures relaxed on PET-MAD, no other was distinct and low enough to try in DFT."}}, "r²SCAN+rVV10_structure": {"formula": "Pb9O36Ti8Ru4Sr3", "cell_A": [[3.879, 0.0, 0.0], [0.0, 3.879, 0.0], [0.0, 0.0, 48.723]], "atoms_x_y_z_A": "O 0.00 1.94 -6.34; O 1.94 0.00 -6.34; Ru 1.94 1.94 -6.30; O 1.94 1.94 -4.34; Sr 0.00 0.00 -4.24; O 0.00 1.94 -2.36; O 1.94 0.00 -2.36; Ru 1.94 1.94 -2.25; O 1.94 1.94 -0.31; Pb 0.00 0.00 0.00; O 1.94 0.00 1.68; O 0.00 1.94 1.68; Ti 1.94 1.94 1.92; O 1.94 1.94 3.73; Pb 0.00 0.00 4.06; O 1.94 0.00 5.74; O 0.00 1.94 5.74; Ti 1.94 1.94 6.00; O 1.94 1.94 7.81; Pb 0.00 0.00 8.13; O 1.94 0.00 9.82; O 0.00 1.94 9.82; Ti 1.94 1.94 10.08; O 1.94 1.94 11.89; Pb 0.00 0.00 12.21; O 1.94 0.00 13.90; O 0.00 1.94 13.90; Ti 1.94 1.94 14.16; O 1.94 1.94 15.97; Pb 0.00 0.00 16.30; O 1.94 0.00 17.99; O 0.00 1.94 17.99; Ti 1.94 1.94 18.24; O 1.94 1.94 20.06; Pb 0.00 0.00 20.38; O 1.94 0.00 22.07; O 0.00 1.94 22.07; Ti 1.94 1.94 22.33; O 1.94 1.94 24.14; Pb 0.00 0.00 24.46; O 1.94 0.00 26.15; O 0.00 1.94 26.15; Ti 1.94 1.94 26.41; O 1.94 1.94 28.22; Pb 0.00 0.00 28.54; O 1.94 0.00 30.22; O 0.00 1.94 30.22; Ti 1.94 1.94 30.47; O 1.94 1.94 32.29; Pb 0.00 0.00 32.61; O 0.00 1.94 34.28; O 1.94 0.00 34.28; Ru 1.94 1.94 34.40; O 1.94 1.94 36.38; Sr 0.00 0.00 36.49; O 0.00 1.94 38.38; O 1.94 0.00 38.38; Ru 1.94 1.94 38.41; O 1.94 1.94 40.39; Sr 0.00 0.00 40.44"}}, "notes_on_the_results": {"doubts": ["In this stack, in r²SCAN+rVV10 a band edge at a face is within 0.3 eV of the Fermi level or past it, so carriers may spill into the film and screen it more than they would with the true gap."]}, "run_times": ["r²SCAN+rVV10 relaxation of the film's bulk crystal in VASP (5 atoms): 538 s on 32 vCPUs (AMD EPYC).", "r²SCAN+rVV10, PBEsol, LDA, RPBE, TASK band edges of the film's bulk crystal in VASP (5 atoms): 48 s on 32 vCPUs (AMD EPYC).", "r²SCAN+rVV10, HSE06 band edges of the film's bulk crystal in VASP (5 atoms): 689 s on 32 vCPUs (AMD EPYC).", "r²SCAN+rVV10 Berry phases and PBEsol optical permittivity of the film's bulk crystal in VASP (5 atoms): 880 s on 32 vCPUs (AMD EPYC).", "r²SCAN+rVV10 relaxation of an electrode's bulk crystal in VASP (5 atoms): 482 s on 16 vCPUs (AMD EPYC).", "search for an interface's structure with the learned potential PET-MAD, 2 runs (35 atoms): 53 to 68 s each on 8 vCPUs (AMD EPYC, Intel Xeon).", "first relaxation of a capacitor with the learned potential PET-MAD (60 atoms): 16 s on 8 vCPUs (AMD EPYC).", "r²SCAN+rVV10 relaxation of a capacitor in VASP, with steps from PET-MAD (60 atoms): 1,761 s on 32 vCPUs (AMD EPYC).", "r²SCAN+rVV10 single point of a capacitor in VASP, with Bader charges by critic2 (60 atoms): 375 s on 32 vCPUs (AMD EPYC).", "PBEsol, LDA, RPBE single points of a capacitor in VASP (60 atoms): 458 s on 32 vCPUs (AMD EPYC).", "PBEsol single point of a capacitor in VASP (60 atoms): 558 s on 32 vCPUs (AMD EPYC).", "r²SCAN+rVV10 single point of a capacitor with spin in VASP (60 atoms): 1,453 s on 32 vCPUs (Intel Xeon).", "TASK single point of a capacitor in VASP (60 atoms): 624 s on 32 vCPUs (AMD EPYC).", "r²SCAN+rVV10 band edges and Berry phase of a crystal that repeats the film's middle in VASP (5 atoms): 162 s on 32 vCPUs (AMD EPYC)."]}